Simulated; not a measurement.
{"material": "ZrPt₃ on CdZnTe₂(001)", "family": "metallic compounds on III–V and II–VI semiconductors", "design": {"semiconductor": "CdZnTe2", "face": "(001)", "contact": "ZrPt3"}, "name": "ZrPt₃ on CdZnTe₂(001)", "semiconductor": "CdZnTe2", "semiconductor_face": "(001)", "contact": "ZrPt3", "contact_structure": "relaxed from COD 1522858", "contact_space_group": "Pm-3m", "spin": "none, so any magnetic order is left out", "terminating_element": null, "segregated_element": null, "method": "Periodic cells of alternating semiconductor and contact, each with two interfaces and its own orientation of the contact, which takes the strain. The learned potential PET-MAD chose each cell's endings and arrangement. Our DFT code then relaxed all but the semiconductor's middle in r²SCAN (with that build's own PAW datasets, at 570 eV). That build's own runs of the bulk crystals set its energies and levels against tables of the crystals' lattices, energies of formation and HSE06 band edges. Those tables and the comparison with measurements were made beforehand, with older builds of our DFT code. A barrier joins r²SCAN's Fermi level to the bulk's HSE06 band edges through the electrostatic potential in that middle, with spin–orbit coupling in the valence edge. It and the interface energy are means of the cell's two interfaces. The interface energy is against the bulk semiconductor and the strained contact, whose strain energy is the learned potential's, at the chemical potentials given, which are in the middle of any range that is left free, and against the pure element for any added atoms. That with no reservoir has each cell at the potentials that favour it least, of those that the two crystals allow with the difference between the two mixed elements held as given. A relaxation has settled once its forces are under 0.12 eV/Å and the next step promises under 0.03 eV, or once they are under 0.35 eV/Å and two steps have gained under 0.03 eV.", "check_against_measurements": {"summary": "This method failed its comparison with measurements on such contacts. Against 47 published barriers of cleanly laid contacts on III–V crystals, nearly all pure metals and two on an antimony-covered face, it was 0.30 eV off (root mean square), and 0.19 eV too low on average. The difference between two contacts on one crystal was 0.22 eV off, which is worse than the 0.17 eV of predicting none, though the difference between two semiconductors under one metal did beat that. These compounds, the ordered alloys and interface energies are unchecked. So these values are this method's, and aren't known to be a real contact's.", "properties": {}}, "notes": ["with one cell, the barrier is that of the arrangement found, and another search could give a different one", "every interface is clean and at 0 K; the search lets the outer 3 to 4 Å of each crystal mix, which for a reactive metal can take up most or all of the contact, as that may be only 11 Å thick", "the search is short and can miss the lowest arrangement, and the barriers have no image lowering or band bending", "the k-mesh is shifted to leave out the zone's centre, so states at a band's very edge aren't sampled; a negative barrier means that the Fermi level lies in the band, and its size is rough", "VASP supplied the band edges' small steps from the k-mesh to the true extrema, and the spin–orbit shift", "the two mixed elements' chemical potentials differ as the energies of formation of CdTe and ZnTe do, or as nearly as the contact allows", "CdZnTe₂ is an ordered crystal, which stands for the alloy with equal parts", "a parent compound's calculated gap is 0.2 to 0.4 eV too narrow, so this crystal's is probably narrower than the real alloy's", "the comparison with measurements above has no II–VI crystal; in a separate one, electron barriers on ZnS, ZnTe and CdTe were nearly 0.4 eV too low"], "caution": "Some of these results are doubtful; see the notes after them.", "electron_barrier_eV": 0.91, "hole_barrier_eV": 0.57, "hse06_band_gap_eV": 1.48, "interface_energy_J_per_m2": 1.27, "interface_energy_with_no_reservoir_J_per_m2": 1.64, "values_are": "means over the cells", "cells_without_a_result": 0, "barrier_standard_error_eV": 0.14, "barrier_standard_error_is": "from the 0.14 eV by which such a contact's cells usually scatter", "chemical_potentials_against_the_elements_eV": {"Cd": -0.56, "Zn": -0.56, "Te": -0.56, "Zr": -2.22, "Pt": -0.74}, "cells": [{"contact_face": "(100)", "contact_strains_percent": [-0.6, -0.6], "area_angstrom2": 79.8, "formula": "Cd16Pt43Te36Zn16Zr15", "electron_barrier_eV": 0.91, "hole_barrier_eV": 0.57, "interface_energy_J_per_m2": 1.27, "rough_electron_barriers_at_the_semiconductors_upper_and_lower_faces_from_the_field_in_its_middle_eV": [1.01, 0.81], "k_mesh": [4, 4, 1], "largest_force_eV_per_angstrom": 0.093, "relaxation_settled": true, "thickest_mixed_layer_angstrom": 0.4, "contact_atoms": 58, "contact_atoms_over_3.6_angstrom_from_the_semiconductors": 32, "structure_from_the_learned_potential": {"lattice_angstrom": [[8.936, -0.0, 0.0], [-0.0, 8.936, 0.0], [0.274, 1.014, 39.395]], "species": ["Pt", "Pt", "Zr", "Zr", "Zr", "Pt", "Zr", "Zr", "Pt", "Pt", "Pt", "Pt", "Te", "Te", "Pt", "Pt", "Te", "Te", "Cd", "Cd", "Cd", "Cd", "Te", "Te", "Te", "Te", "Zn", "Zn", "Zn", "Zn", "Te", "Te", "Te", "Te", "Cd", "Cd", "Cd", "Cd", "Te", "Te", "Te", "Te", "Zn", "Zn", "Zn", "Zn", "Te", "Te", "Te", "Te", "Cd", "Cd", "Cd", "Cd", "Te", "Te", "Te", "Te", "Zn", "Zn", "Zn", "Zn", "Te", "Te", "Te", "Te", "Cd", "Cd", "Cd", "Cd", "Te", "Te", "Te", "Te", "Zn", "Zn", "Zn", "Te", "Pt", "Te", "Te", "Te", "Zn", "Pt", "Pt", "Pt", "Pt", "Zr", "Zr", "Pt", "Pt", "Zr", "Pt", "Zr", "Zr", "Pt", "Pt", "Pt", "Pt", "Pt", "Pt", "Pt", "Pt", "Pt", "Pt", "Pt", "Pt", "Pt", "Pt", "Pt", "Pt", "Zr", "Zr", "Zr", "Zr", "Zr", "Pt", "Pt", "Pt", "Pt", "Pt", "Pt", "Pt", "Pt", "Pt", "Pt"], "cartesian_positions_angstrom": [[8.731, 6.527, -15.665], [1.664, 3.044, -15.619], [6.13, 7.476, -15.434], [7.848, 3.915, -15.472], [2.419, 5.727, -15.46], [6.974, 1.183, -15.619], [4.283, 2.114, -15.39], [0.667, 0.377, -15.386], [3.296, 8.386, -15.55], [5.199, 4.77, -15.49], [6.23, 2.81, -13.618], [4.241, 6.597, -13.614], [8.77, 7.535, -13.252], [0.544, 2.65, -13.258], [2.865, 4.072, -13.266], [6.476, 8.902, -13.103], [3.832, 0.24, -13.018], [5.206, 4.625, -12.15], [2.177, 6.196, -11.481], [6.843, 1.763, -11.062], [2.462, 2.654, -10.886], [6.492, 7.392, -10.864], [8.93, 6.663, -9.452], [0.098, 2.228, -9.303], [4.236, 6.753, -9.284], [4.632, 2.216, -9.207], [0.04, -0.074, -7.88], [-0.016, 4.508, -7.859], [4.44, -0.02, -7.782], [4.485, 4.529, -7.828], [6.702, 8.936, -6.376], [6.702, 4.468, -6.376], [2.234, -0.0, -6.376], [2.234, 4.468, -6.376], [6.702, 6.702, -4.653], [6.702, 2.234, -4.653], [2.234, 6.702, -4.653], [2.234, 2.234, -4.653], [8.936, 6.702, -2.929], [-0.0, 2.234, -2.929], [4.468, 6.702, -2.929], [4.468, 2.234, -2.929], [0.0, 0.0, -1.464], [-0.0, 4.468, -1.464], [4.468, -0.0, -1.464], [4.468, 4.468, -1.464], [6.702, 8.936, -0.0], [6.702, 4.468, -0.0], [2.234, -0.0, -0.0], [2.234, 4.468, -0.0], [6.702, 6.702, 1.724], [6.702, 2.234, 1.724], [2.234, 6.702, 1.724], [2.234, 2.234, 1.724], [8.936, 6.702, 3.447], [-0.0, 2.234, 3.447], [4.468, 6.702, 3.447], [4.468, 2.234, 3.447], [0.0, 0.0, 4.912], [-0.0, 4.468, 4.912], [4.468, -0.0, 4.912], [4.468, 4.468, 4.912], [6.702, 8.936, 6.376], [6.702, 4.468, 6.376], [2.234, -0.0, 6.376], [2.234, 4.468, 6.376], [6.592, 6.682, 8.115], [6.75, 2.234, 8.088], [2.287, 6.694, 8.127], [2.198, 2.223, 8.139], [8.899, 6.202, 9.717], [4.459, 7.263, 9.857], [4.529, 2.779, 9.818], [8.902, 2.112, 9.899], [8.88, 8.598, 10.322], [4.233, 5.102, 11.243], [4.823, 2.211, 12.32], [1.751, 4.099, 12.281], [6.334, 8.739, 13.02], [8.923, 8.302, 13.263], [3.673, 8.772, 13.248], [7.166, 2.712, 13.393], [5.738, 6.369, 13.389], [3.765, 4.94, 13.796], [2.756, 2.257, 13.892], [0.869, 5.876, 13.958], [1.84, 4.026, 15.776], [6.345, 8.495, 15.631], [4.638, 3.168, 15.686], [5.472, 5.826, 15.86], [3.646, 0.473, 15.843], [8.055, 4.869, 15.72], [0.074, 7.611, 15.888], [2.807, 6.728, 15.736], [0.901, 1.317, 15.701], [7.232, 2.203, 15.945], [1.865, 8.515, 17.81], [7.221, 6.699, 17.79], [3.649, 4.922, 17.783], [0.101, 3.148, 17.79], [5.431, 1.342, 17.825], [2.763, 2.257, 17.756], [8.112, 0.442, 17.827], [4.546, 7.624, 17.793], [0.982, 5.811, 17.766], [6.323, 4.036, 17.853], [3.656, 0.454, 19.836], [0.07, 7.603, 19.815], [5.426, 5.83, 19.84], [1.87, 4.03, 19.815], [7.234, 2.252, 19.845], [0.985, 1.355, 19.825], [6.324, 8.496, 19.843], [2.768, 6.712, 19.834], [8.12, 4.929, 19.828], [4.538, 3.13, 19.836], [1.871, 8.517, 21.838], [7.207, 6.701, 21.849], [3.665, 4.932, 21.875], [0.093, 3.15, 21.866], [5.433, 1.338, 21.873], [2.766, 2.24, 21.865], [8.134, 0.473, 21.83], [4.542, 7.597, 21.921], [0.975, 5.82, 21.808], [6.32, 4.035, 21.88]]}, "structure_relaxed_in_r2scan": {"lattice_angstrom": [[8.936, 0.0, 0.0], [0.0, 8.936, 0.0], [0.247, 1.011, 39.429]], "species": ["Pt", "Pt", "Zr", "Zr", "Zr", "Pt", "Zr", "Zr", "Pt", "Pt", "Pt", "Pt", "Te", "Te", "Pt", "Pt", "Te", "Te", "Cd", "Cd", "Cd", "Cd", "Te", "Te", "Te", "Te", "Zn", "Zn", "Zn", "Zn", "Te", "Te", "Te", "Te", "Cd", "Cd", "Cd", "Cd", "Te", "Te", "Te", "Te", "Zn", "Zn", "Zn", "Zn", "Te", "Te", "Te", "Te", "Cd", "Cd", "Cd", "Cd", "Te", "Te", "Te", "Te", "Zn", "Zn", "Zn", "Zn", "Te", "Te", "Te", "Te", "Cd", "Cd", "Cd", "Cd", "Te", "Te", "Te", "Te", "Zn", "Zn", "Zn", "Te", "Pt", "Te", "Te", "Te", "Zn", "Pt", "Pt", "Pt", "Pt", "Zr", "Zr", "Pt", "Pt", "Zr", "Pt", "Zr", "Zr", "Pt", "Pt", "Pt", "Pt", "Pt", "Pt", "Pt", "Pt", "Pt", "Pt", "Pt", "Pt", "Pt", "Pt", "Pt", "Pt", "Zr", "Zr", "Zr", "Zr", "Zr", "Pt", "Pt", "Pt", "Pt", "Pt", "Pt", "Pt", "Pt", "Pt", "Pt"], "cartesian_positions_angstrom": [[8.776, 6.547, -15.662], [1.672, 3.056, -15.64], [6.141, 7.478, -15.479], [7.875, 3.936, -15.472], [2.479, 5.726, -15.465], [6.998, 1.173, -15.654], [4.306, 2.112, -15.382], [0.675, 0.399, -15.365], [3.328, 8.378, -15.568], [5.209, 4.772, -15.576], [6.284, 2.819, -13.654], [4.313, 6.595, -13.611], [8.785, 7.561, -13.246], [0.603, 2.737, -13.231], [2.886, 4.134, -13.27], [6.453, 8.9, -13.146], [3.803, 0.232, -13.017], [5.276, 4.606, -12.129], [2.202, 6.232, -11.493], [6.774, 1.739, -11.064], [2.434, 2.688, -10.88], [6.478, 7.394, -10.897], [8.931, 6.657, -9.458], [0.054, 2.206, -9.319], [4.248, 6.749, -9.284], [4.592, 2.21, -9.202], [0.035, -0.087, -7.886], [-0.023, 4.5, -7.871], [4.438, -0.026, -7.778], [4.486, 4.537, -7.826], [6.702, 8.936, -6.376], [6.702, 4.468, -6.376], [2.234, 0.0, -6.376], [2.234, 4.468, -6.376], [6.702, 6.702, -4.653], [6.702, 2.234, -4.653], [2.234, 6.702, -4.653], [2.234, 2.234, -4.653], [8.936, 6.702, -2.929], [0.0, 2.234, -2.929], [4.468, 6.702, -2.929], [4.468, 2.234, -2.929], [0.0, 0.0, -1.464], [0.0, 4.468, -1.464], [4.468, 0.0, -1.464], [4.468, 4.468, -1.464], [6.702, 8.936, 0.0], [6.702, 4.468, 0.0], [2.234, 0.0, 0.0], [2.234, 4.468, 0.0], [6.702, 6.702, 1.724], [6.702, 2.234, 1.724], [2.234, 6.702, 1.724], [2.234, 2.234, 1.724], [8.936, 6.702, 3.447], [0.0, 2.234, 3.447], [4.468, 6.702, 3.447], [4.468, 2.234, 3.447], [0.0, 0.0, 4.912], [0.0, 4.468, 4.912], [4.468, 0.0, 4.912], [4.468, 4.468, 4.912], [6.702, 8.936, 6.376], [6.702, 4.468, 6.376], [2.234, 0.0, 6.376], [2.234, 4.468, 6.376], [6.6, 6.69, 8.103], [6.765, 2.23, 8.08], [2.256, 6.694, 8.125], [2.182, 2.226, 8.129], [8.877, 6.206, 9.708], [4.454, 7.25, 9.844], [4.528, 2.786, 9.8], [8.908, 2.122, 9.885], [8.884, 8.599, 10.351], [4.22, 5.095, 11.216], [4.783, 2.09, 12.259], [1.801, 4.144, 12.254], [6.369, 8.755, 13.033], [8.965, 8.375, 13.271], [3.691, 8.722, 13.232], [7.086, 2.684, 13.338], [5.766, 6.392, 13.416], [3.79, 4.968, 13.849], [2.768, 2.278, 13.891], [0.882, 5.901, 13.954], [1.853, 4.025, 15.845], [6.335, 8.506, 15.653], [4.597, 3.162, 15.728], [5.492, 5.824, 15.882], [3.643, 0.465, 15.828], [8.095, 4.901, 15.721], [0.057, 7.601, 15.9], [2.794, 6.717, 15.758], [0.912, 1.33, 15.718], [7.231, 2.244, 15.906], [1.855, 8.522, 17.814], [7.215, 6.705, 17.804], [3.655, 4.93, 17.812], [0.087, 3.144, 17.802], [5.436, 1.338, 17.812], [2.767, 2.247, 17.788], [8.106, 0.454, 17.804], [4.546, 7.626, 17.797], [0.977, 5.812, 17.809], [6.328, 4.026, 17.85], [3.654, 0.457, 19.838], [0.067, 7.606, 19.827], [5.426, 5.826, 19.839], [1.87, 4.027, 19.832], [7.233, 2.249, 19.844], [0.98, 1.356, 19.843], [6.324, 8.5, 19.852], [2.76, 6.721, 19.845], [8.118, 4.928, 19.852], [4.54, 3.127, 19.85], [1.869, 8.524, 21.859], [7.212, 6.702, 21.862], [3.648, 4.922, 21.869], [0.095, 3.154, 21.871], [5.42, 1.339, 21.872], [2.758, 2.237, 21.888], [8.143, 0.462, 21.837], [4.548, 7.593, 21.895], [0.973, 5.832, 21.835], [6.316, 4.022, 21.867]]}}], "notes_on_the_results": {"notes": ["in cell 1 the two interfaces together are rich in the semiconductor's anions, as the search could choose among a face's endings and add atoms; a real contact with fewer to draw on could have another barrier", "the search could add or remove atoms at the chemical potentials given, as if from a reservoir, and the interface energy includes what that gained; had the two crystals been their only source, with pure elements left over or the alloy's proportions shifted, the same cells would give 1.64 J/m², or less if those elements reacted in turn", "along (001) this ordered alloy is a stack of pure planes, and the search tried only three of each face's four endings, so which parent compound's layer meets the contact, and a surplus of up to a plane, may come from that limit or from only a slight preference"]}, "run_times": ["structure search with the learned potential PET-MAD (126 atoms): 764 s on 16 vCPUs (AMD EPYC).", "r²SCAN relaxation of a contact's cell in our DFT code (126 atoms): 83 s on 32 vCPUs (AMD EPYC).", "r²SCAN single point of a contact's cell in our DFT code (126 atoms): 108 s on 32 vCPUs (AMD EPYC).", "r²SCAN single point of the bulk semiconductor in our DFT code (4 atoms): 4 s on 16 vCPUs (AMD EPYC).", "r²SCAN single points of the bulk references in our DFT code, 6 runs (2 to 4 atoms): 5 to 9 s each on 8 vCPUs (AMD EPYC, Intel Xeon).", "r²SCAN single points of the bulk references in our DFT code (1 atoms): 4 s on 16 vCPUs (AMD EPYC)."]}